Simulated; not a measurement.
{"formula": "Ni3Al4", "space_group": "Ia-3d", "property": "pair of antisites", "of": {"defect": "Al and Ni on each other's sites", "charge": 0}, "method": {"name": "r²SCAN supercell, relaxed in a fixed cell", "program": "dft", "known_error": "It wasn't checked against measurement; in our tests larger cells changed it by up to 0.52 eV, and may change it by more where the two atoms aren't neighbours or leave their sites."}, "notes": ["Two nearby atoms of unlike elements, from among Al and Ni, were exchanged in a supercell of 56 atoms that repeats every 9.8 Å, and all atoms were relaxed in the fixed cell.", "An element's sites are numbered in the order in which the structure lists them."], "values": {"energy_to_exchange_two_nearby_atoms_eV": 2.52}, "structure": {"cell": {"a": 11.317}, "sites": [["Ni", "48g", 0.125, 0.3688, 0.8812], ["Al", "16a", 0, 0, 0], ["Al", "48f", 0.0083, 0, 0.25]], "relaxed_in": "r²SCAN", "starting_structure": "a calculated one from the Materials Project"}, "ground_state": {"method": "r²SCAN", "program": "dft", "energy_above_hull_meV_per_atom": 0, "magnetic_order": "none"}, "notes_on_the_results": {"notes": ["The cheapest pair is Al2–Ni (2.42 Å), whose exchange takes 2.52 eV.", "The mean distance to the atoms that were nearest to each site goes from 2.50 to 2.49 Å with Ni on Al2's site (2 Al and 5 Ni, which end at 2.32 to 2.60 Å) and from 2.47 to 2.58 Å with Al on Ni's site (7 Al and 1 Ni, which end at 2.32 to 2.74 Å).", "A learned potential (PET-OMat) gave DFT its first guesses, and found no other low minimum by pushing the atoms around this pair, leaving aside any in which it goes back. Also relaxed: Al2–Ni (2.48 Å), 0.04 eV higher; Al2–Ni (2.51 Å), 0.12 eV higher; Al1–Ni (2.45 Å), 0.15 eV higher. Part of that comparison is only on the relaxation's coarser k-points."]}, "run_times": {"this_property": ["The learned potential PET-OMat, relaxations of a supercell with an antisite pair (56 atoms, 4 defect positions): 34 s on 16 vCPUs (AMD EPYC).", "r²SCAN relaxation in a fixed cell, 5 runs (56 atoms, 3×3×3 k-mesh, 4 steps): 45 to 51 s each on 16 vCPUs (AMD EPYC), summing to 4.0 min.", "r²SCAN single point, 12 runs (56 atoms): from 27 s to 3.9 min (both of those: 6×6×6 k-mesh) on 16 vCPUs (AMD EPYC), summing to 23 min.", "r²SCAN single point (56 atoms, 3×3×3 k-mesh): 18 s on 4 vCPUs (AMD EPYC).", "Together these used 7.3 vCPU-hours.", "Its runs, timed or not, include those on the perfect crystal."]}}